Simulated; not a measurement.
{"formula": "NdRhZn", "space_group": "Pnma", "property": "relaxed structure and formation energy", "method": {"name": "r²SCAN", "program": "our DFT code", "known_error": "On compounds of trivalent lanthanides with 4f in the core in our tests, it missed measured volumes by 1.5% and five formation enthalpies by 0.1 eV per atom on average. Its competing phases and elements may have used any of our builds. Put on one zero, their energies agreed within 0.13 meV per atom in nine of ten, but about one magnetic run in fifty ended in another state."}, "notes": ["A learned potential took the relaxation's first steps, and DFT finished it. No distortion of lower symmetry was looked for, except any that an order of spins or orbitals brings, so the crystal may be unstable against one.", "The hull is built from a list of measured and predicted phases of these elements, in the same method. Most of those were relaxed by a learned potential and then loosely by DFT, which in a few left the potential's cell as it was.", "The states at the Fermi level are averaged over about 0.1 eV.", "A label such as Nd1 counts that element's sites, in the structure's order.", "The formation energy is relative to double hcp Nd, fcc Rh and hcp Zn.", "The relaxed crystal is itself among the listed phases, one from the Materials Project.", "Nd is calculated as trivalent, with its 4f electrons held in the core, so their moment and levels are left out. Its PAW file is pslibrary's, regenerated with an added f projector that was set by agreement with VASP.", "Holding 4f in the core leaves false steps in formation energy from one lanthanide to the next. The energy above the hull mostly cancels these steps. A frozen 4f shell overstates the lanthanides' contraction."], "structure": {"cell": {"a": 7.253, "b": 4.01, "c": 16.387}, "sites": [["Nd", "4c", 0.0465, 0.25, 0.2169], ["Nd", "4c", 0.168, 0.25, 0.4398], ["Rh", "4c", 0.2408, 0.25, 0.0655], ["Rh", "4c", 0.2485, 0.25, 0.8144], ["Zn", "4c", 0.1261, 0.25, 0.6496], ["Zn", "4c", 0.4988, 0.25, 0.5601]], "relaxed_in": "r²SCAN", "before_relaxation": {"source": "a calculated one from the Materials Project", "space_group": "Pnma", "cell": {"a": 7.254, "b": 4.002, "c": 16.44}, "sites": [["Nd", "4c", 0.0485, 0.25, 0.216], ["Nd", "4c", 0.1678, 0.25, 0.4393], ["Rh", "4c", 0.2426, 0.25, 0.0651], ["Rh", "4c", 0.2471, 0.25, 0.814], ["Zn", "4c", 0.1248, 0.25, 0.6504], ["Zn", "4c", 0.4979, 0.25, 0.5601]]}}, "values": {"formation_energy_eV_per_atom": -0.684, "energy_above_hull_meV_per_atom": 0, "band_gap_eV": 0.0, "states_at_fermi_level_per_eV_per_atom": 0.47, "unenhanced_sommerfeld_coefficient_mJ_per_K2_per_mol_of_atoms": 1.11, "density_g_per_cm3": 8.71, "volume_Å3_per_atom": 19.86, "magnetic_order_without_4f_moments": "none", "dimensions_of_bonding": 3, "is_polar": false, "nearest_neighbours_Å": {"Rh–Zn": 2.62, "Nd–Rh": 2.85}, "neighbours": {"Nd1": "5 Rh (1 at 2.85, 2 at 2.96 and 2 at 2.98 Å), 6 Zn (2 at 3.22, 2 at 3.28 and 2 at 3.30 Å) and 4 Nd (2 at 3.76 and 2 at 3.79 Å)", "Nd2": "5 Rh (2 at 2.93, 2 at 2.95 and 1 at 3.10 Å), 6 Zn at 3.11 to 3.45 Å and 4 Nd (2 at 3.72 and 2 at 3.76 Å)", "Rh1": "5 Zn (2 at 2.62, 2 at 2.66 and 1 at 2.70 Å) and 4 Nd (1 at 2.85, 2 at 2.95 and 1 at 3.10 Å)", "Rh2": "3 Zn (1 at 2.74, 1 at 2.80 and 1 at 2.84 Å) and 6 Nd (2 at 2.93, 2 at 2.96 and 2 at 2.98 Å)", "Zn1": "4 Rh (2 at 2.62, 1 at 2.80 and 1 at 2.84 Å), 1 Zn at 3.08 Å and 7 Nd at 3.22 to 3.45 Å", "Zn2": "4 Rh (2 at 2.66, 1 at 2.70 and 1 at 2.74 Å), 3 Zn (2 at 2.81 and 1 at 3.08 Å) and 5 Nd (1 at 3.11, 2 at 3.14 and 2 at 3.28 Å) [distorted cuboctahedron]"}, "lowest_mixture_of_other_formulas": [{"formula": "Nd2Rh2Zn3", "space_group": "C2/m", "share_of_atoms": 0.583, "formation_energy_eV_per_atom": -0.62, "structure_is_from": "Alexandria"}, {"formula": "Nd2Rh2Zn", "space_group": "Immm", "share_of_atoms": 0.417, "formation_energy_eV_per_atom": -0.712, "structure_is_from": "Alexandria"}], "energy_above_that_mixture_meV_per_atom": -26}, "notes_on_the_results": {"notes": ["No lower state came from starting with parallel or opposed spins."]}, "run_times": {"relaxation_and_ground_state": ["The learned potential PET-OMat, first guess at the structure, which DFT may not use (24 atoms): 12 s on 4 vCPUs (AMD EPYC).", "Our DFT code, r²SCAN single point (24 atoms, 24 k-points, spin-polarised): 52 s on 4 vCPUs (AMD EPYC).", "Our DFT code, r²SCAN single point, 13 runs: from 10 s (24 atoms, 80 k-points, light settings) to 79 s (48 atoms, 48 k-points, spin-polarised, light settings) on 16 vCPUs (AMD EPYC), summing to 5.5 min.", "Our DFT code, r²SCAN relaxation (24 atoms, 100 k-points, 5 steps): 31 s on 16 vCPUs (AMD EPYC).", "Our DFT code, r²SCAN single point with band energies (24 atoms, 100 k-points, bands at 112 k-points): 42 s on 16 vCPUs (AMD EPYC).", "Together these used 1.9 vCPU-hours."]}}